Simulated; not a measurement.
{"formula": "MnGeOSe", "space_group": "P4/nmm", "property": "magnetic ground state among collinear orders", "method": {"name": "r²SCAN+rVV10", "program": "dft", "known_error": "On insulators without a U in our tests, it told rightly whether a magnet has a net moment or is an antiferromagnet in 124 of 135, missed measured ordered moments by 0.4 μB on average, and gave an order to 9 of 22 that really have none. Its competing phases and elements may have used one too. Put on one zero, their energies agreed within 0.13 meV per atom in nine of ten, but about one magnetic run in fifty ended in another state."}, "notes": ["The moments are spins alone, and a site's is that within a sphere whose radius is about 0.4 of its atom's shortest bond.", "Without a U, the gap in r²SCAN+rVV10 of a compound with moments on an open d shell can be several times too narrow."], "caution": "Some of these results are doubtful; see the notes after them.", "values": {"magnetic_order": "antiferromagnetic", "kind_of_order_is_decided_in_this_method": true, "net_moment_μB_per_formula_unit": 0.0, "site_moments_μB": {"Mn": [3.77, -3.77]}, "list_of_orders": [{"order": "the ground state's order (spins opposed in half of the Mn–Mn pairs at 3.96 Å, all at 5.08 Å, half at 6.10 Å and none at 6.62 Å)", "energy_meV_per_magnetic_atom": -64}, {"order": "spins opposed in half of the Mn–Mn pairs at 3.96 Å, all at 5.08 Å, half at 6.10 Å and all at 6.62 Å", "energy_meV_per_magnetic_atom": -62}, {"order": "spins opposed in half of the Mn–Mn pairs at 3.96 Å, half at 5.08 Å, half at 6.10 Å and all at 6.62 Å", "energy_meV_per_magnetic_atom": -49}, {"order": "spins opposed in half of the Mn–Mn pairs at 3.96 Å, half at 5.08 Å, half at 6.10 Å and none at 6.62 Å", "energy_meV_per_magnetic_atom": -43}, {"order": "parallel spins", "energy_meV_per_magnetic_atom": 0}]}, "structure": {"origin_choice": 2, "cell": {"a": 5.068, "c": 6.563}, "sites": [["Mn", "2c", 0.25, 0.25, 0.1238], ["Ge", "2c", 0.25, 0.25, 0.6788], ["O", "2c", 0.25, 0.25, 0.4208], ["Se", "2a", 0.75, 0.25, 0]], "relaxed_in": "r²SCAN+rVV10", "starting_structure": "a calculated one from the Open Quantum Materials Database"}, "ground_state": {"method": "r²SCAN+rVV10", "program": "dft", "energy_above_hull_meV_per_atom": 444}, "notes_on_the_results": {"notes": ["By their coarse meshes of k-points, the list's energies can be several meV off.", "In a separate calculation of its elastic constants at 0 K, a strain lowered the structure's energy, so it came out mechanically unstable. These values are for it undistorted.", "Another structure of this formula, one from OQMD in space group Pca2_1, lies 267 meV per atom below the crystal.", "Spins are opposed in half of the Mn–Mn pairs at 3.93 Å and in all at 5.07 Å. The spins form alternating (110) layers, 3.6 Å apart. The pairs that Se bridges at over 140° are Mn–Se–Mn at 5.07 Å (144°), all opposed.", "This is the lowest state found from eight collinear starts. The list's distances and energies, per Mn, are from rougher runs with fewer k-points, on the structure relaxed from parallel spins. With the two compared states relaxed and with the full k-points, this state lies 67 meV per Mn below parallel spins. The list leaves out further states, from −30 up. In the list, the state at 0 is a metal.", "In its magnetic order, a distortion strains the crystal by up to 0.2%, which is averaged out in the structure that is given."]}}